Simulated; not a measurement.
{"formula": "HgCd3S4", "space_group": "Pmn2_1", "property": "spin–orbit splittings at the band edges", "method": {"name": "r²SCAN with spin–orbit coupling", "program": "dft", "known_error": "In our tests on 11 semiconductors with no atom heavier than tellurium, r²SCAN's split-off energies were typically 5% under the measured ones (in Carrier and Wei, arXiv:cond-mat/0403409), while its gaps are usually too narrow, and its spin splittings have had only one test against measurement (Sakano et al., arXiv:1205.3005)."}, "notes": ["The bands, and so the gap, were made self-consistent with spin–orbit coupling, with no atom moved.", "The remaining notes are on the crystal's structure and ground state.", "Without spin–orbit coupling, a narrow gap in r²SCAN+rVV10 of a compound of Sb, Te, Hg or Tl can be too wide as well as too narrow."], "structure": {"cell": {"a": 8.297, "b": 7.186, "c": 6.758}, "sites": [["Hg", "2a", 0, 0.1666, 0], ["Cd", "2a", 0, 0.8337, 0.4994], ["Cd", "4b", 0.2501, 0.3333, 0.4993], ["S", "2a", 0, 0.1667, 0.3787], ["S", "2a", 0, 0.8311, 0.8747], ["S", "4b", 0.2483, 0.6657, 0.3747]], "relaxed_in": "r²SCAN+rVV10", "starting_structure": "a calculated one from the Alexandria database"}, "values": {"r²SCAN_gap_without_the_coupling_eV": 1.18, "r²SCAN_gap_with_the_coupling_eV": 1.18, "valence_top_at": "Γ", "conduction_bottom_at": "Γ", "valence_spin_splitting_meV": 0, "conduction_spin_splitting_meV": 0, "conduction_spin_splitting_coefficient_α_eV_Å": "under 0.05"}, "ground_state": {"method": "r²SCAN+rVV10", "program": "dft", "energy_above_hull_meV_per_atom": 13, "magnetic_order": "none"}, "notes_on_the_results": {"notes": ["Without the coupling, the valence edge at Γ has three levels within 63 meV. With it, the second pair of levels there lies 3.0 meV lower than the first, and the third 64 meV lower. The closest fit to one threefold level has a split-off energy of under 1 meV. That doesn't count as a value, since unrelated levels can fit so small an energy by chance.", "Without the coupling, the conduction edge isn't a threefold level that lies clear of the other bands, so it gets no split-off energy.", "Spins at the valence edge: the band's two branches lie within 1 meV of each other. At Γ the level is fourfold, or nearly, so no one linear coefficient describes it. In the directions that were tried, a step of 0.004 Å⁻¹ parts the two levels nearest the gap as an α of up to 0.10 eV Å would, which doesn't count.", "Spins at the conduction edge: the band's two branches lie within 1 meV of each other. Near Γ they have no splitting that is linear in k, or one with a coefficient under 0.05 eV Å. The fit gives about 0.017, which is too small to be resolved here."]}, "run_times": {"this_property": ["r²SCAN single point, 2 runs (16 atoms): 23 s (36 k-points) and 44 s (96 k-points) on 4 vCPUs (AMD EPYC).", "r²SCAN single point with band energies (16 atoms, 36 k-points, bands at 72 k-points): 20 s on 16 vCPUs (AMD EPYC).", "r²SCAN single point with band energies (16 atoms, 36 k-points, bands at 5 k-points): 28 s on 4 vCPUs (AMD EPYC).", "r²SCAN+SOC single point with band energies (16 atoms, 36 k-points, with a search for the band edges over many further k-points): 1.7 min on 16 vCPUs (AMD EPYC).", "Together these used 38 vCPU-minutes."]}}